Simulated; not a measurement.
{"formula": "K2TcBr4Cl2", "space_group": "C2/m", "property": "relaxed structure and formation energy", "method": {"name": "r²SCAN+rVV10", "program": "dft"}, "notes": ["The hull is built from a list of measured and predicted phases of these elements, in the same method. Most of those were relaxed by a learned potential and then loosely by DFT, which in a few left the potential's cell as it was.", "In our tests the cohesive energies of 22 transition metals missed by 0.4 eV per atom on average, and a compound carries its elements' errors in proportion.", "The density takes Tc's mass number as 98.", "The formation energy is relative to bcc K, hcp Tc, solid Br₂ and Cl₂ molecules.", "Our list of phases has no other structure of this formula, so none was compared.", "Technetium has no stable isotope, so this crystal is radioactive.", "Its gap is called direct or indirect in the zone of the magnetic cell, which is twice as large as the crystal's primitive cell and folds its bands.", "Without a U, the gap in r²SCAN+rVV10 of a compound with moments on an open d shell can be several times too narrow.", "r²SCAN+rVV10 can choose the wrong magnetic order, or give one to a crystal that really has none."], "structure": {"cell": {"a": 12.1, "b": 7.221, "c": 7.375, "beta": 127.06}, "sites": [["K", "4i", 0.2485, 0, 0.7266], ["Tc", "2a", 0, 0, 0], ["Br", "8j", 0.0285, 0.2453, 0.788], ["Cl", "4i", 0.2408, 0, 0.2889]], "relaxed_in": "r²SCAN+rVV10", "before_relaxation": {"source": "a calculated one from the Alexandria database", "space_group": "C2/m", "cell": {"a": 12.655, "b": 7.443, "c": 7.54, "beta": 126.5}, "sites": [["K", "4i", 0.2488, 0, 0.7336], ["Tc", "2a", 0, 0, 0], ["Br", "8j", 0.0302, 0.2406, 0.7946], ["Cl", "4i", 0.2297, 0, 0.2848]]}}, "values": {"formation_energy_eV_per_atom": -1.416, "energy_above_hull_meV_per_atom": 2, "cohesive_energy_eV_per_atom": 3.31, "band_gap_eV": 1.83, "gap_is_direct": false, "least_direct_gap_eV": 1.93, "density_g_per_cm3": 3.66, "volume_Å3_per_atom": 28.57, "magnetic_order": "antiferromagnetic", "kind_of_order_is_decided_in_this_method": true, "net_moment_μB_per_formula_unit": 0.0, "dimensions_of_bonding": 3, "is_polar": false, "nearest_neighbours_Å": {"Tc–Cl": 2.36, "Tc–Br": 2.52, "K–Cl": 3.17}, "neighbours": {"K": "3 Cl (1 at 3.17 and 2 at 3.62 Å) and 8 Br at 3.44 to 3.67 Å [1 more Cl at 4.20 Å]", "Tc": "2 Cl at 2.36 Å and 4 Br at 2.52 Å [TcCl₂Br₄ octahedron]", "Br": "1 Tc at 2.52 Å and 4 K at 3.44 to 3.67 Å", "Cl": "1 Tc at 2.36 Å and 3 K (1 at 3.17 and 2 at 3.62 Å)"}, "lowest_mixture_of_other_formulas": [{"formula": "K2TcBr6", "space_group": "P2_1/c", "share_of_atoms": 0.667, "formation_energy_eV_per_atom": -1.272, "structure_is_by_analogy": true}, {"formula": "K2TcCl6", "space_group": "Fm-3m", "share_of_atoms": 0.333, "formation_energy_eV_per_atom": -1.712, "structure_is_from": "the Materials Project"}], "energy_above_that_mixture_meV_per_atom": 2}, "notes_on_the_results": {"notes": ["DFT reaches this structure both by itself and after a learned potential has taken the relaxation's first steps. No distortion of lower symmetry was looked for, except any that an order of spins or orbitals brings, so the crystal may be unstable against one."], "on_the_method": {"known_error": "On compounds with a large volume per atom in our tests, it missed measured formation enthalpies by 0.06 eV per atom and volumes by 1.7% on average. Its competing phases and elements may have used any of our builds. Put on one zero, their energies agreed within 0.13 meV per atom in nine of ten, but about one magnetic run in fifty ended in another state."}}, "run_times": {"relaxation_and_ground_state": ["The learned potential PET-MAD, first guess at the structure, which DFT may not use (9 atoms): 11 s on 4 vCPUs (AMD EPYC).", "r²SCAN+rVV10 single point, 7 runs (9 atoms): from 8 s (45 k-points, light settings) to 25 s (48 k-points, spin-polarised, light settings) on 4 vCPUs, summing to 2.1 min.", "r²SCAN+rVV10 single point, 8 runs (spin-polarised): from 4 s (18 atoms, 24 k-points, light settings) to 11 s (18 atoms, 72 k-points) on 16 vCPUs, summing to 66 s.", "r²SCAN+rVV10 relaxation, 2 runs (9 atoms, spin-polarised): 6 s (24 k-points, 5 steps) and 16 s (48 k-points, 6 steps) on 16 vCPUs.", "r²SCAN+rVV10 single point with band energies, 2 runs (18 atoms, 72 k-points, spin-polarised): 24 s (bands at 89 k-points) and 42 s (bands at 46 k-points) on 16 vCPUs.", "Together these used 50 vCPU-minutes."]}}